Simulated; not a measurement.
{"formula": "BaErAgSe3", "space_group": "Cmcm", "property": "large polarons", "method": {"name": "r²SCAN+rVV10, by Fröhlich's model and Feynman's solution of it, from the band masses, the Born charges and the vibrations at Γ, with the response to a field in r²SCAN", "program": "our DFT code", "known_error": "In our tests on six simple semiconductors and halides, the electrons' coupling lay within 20% of the value that follows from measurements in five (listed by Devreese, arXiv:cond-mat/0004497) and was half of it in CuCl (whose measured phonon we took from memory), and holes, edges of d or f bands and compounds of Pb, Bi or Po weren't tested; none of those tests used our PAW files with 4f in the core."}, "notes": ["Spin–orbit coupling is left out. Where an edge is made of the levels of Se, other than s levels, it can change that carrier's mass severalfold, and the other values change with the mass.", "With 4f held in the core, the band edges are those of the other electrons, and the real crystal may have a 4f level between them.", "Masses are in electron masses, at the polar phonons' energy from each band edge, and α is the Fröhlich coupling. The model leaves out short-range forces, which can trap a carrier whatever its α.", "Here k is in the reciprocal vectors of the cell that is given.", "The remaining notes are on the crystal's structure and ground state.", "Er is calculated as trivalent, with its 4f electrons held in the core, so their moment and levels are left out. Its PAW file is pslibrary's, regenerated with an added f projector that was set by agreement with VASP.", "r²SCAN+rVV10 puts Cu's and Ag's filled d levels too high, so such a compound's gap is typically 0.6 to 1.1 eV too narrow, and can close."], "values": {"electron_frohlich_coupling": 1.78, "electron_polaron_binding_meV": 39, "electron_polaron_mass_m_e": 0.9, "hole_frohlich_coupling": 1.61, "hole_polaron_binding_meV": 35, "hole_polaron_mass_m_e": 0.67, "mean_longitudinal_polar_phonon_meV": 21}, "structure": {"cell": {"a": 4.225, "b": 14.076, "c": 10.598}, "sites": [["Ag", "4c", 0, 0.4678, 0.25], ["Ba", "4c", 0, 0.7507, 0.25], ["Er", "4a", 0, 0, 0], ["Se", "4c", 0, 0.0782, 0.25], ["Se", "8f", 0, 0.3641, 0.0473]], "relaxed_in": "r²SCAN+rVV10", "starting_structure": "a calculated one from the Open Quantum Materials Database"}, "ground_state": {"method": "r²SCAN+rVV10", "program": "our DFT code", "energy_above_hull_meV_per_atom": 0, "magnetic_order_without_4f_moments": "none"}, "notes_on_the_results": {"notes": ["ε∞ is 6.61 and ε₀ is 15.5, and 1/ε∞ − 1/ε₀, as a mean over directions, is 0.0864. The longitudinal polar modes that screen most lie between 17 and 24 meV.", "Electrons, at the zone-boundary point k = (0, 1, 0): the conductivity mass is 0.62, and α uses ⟨√m⟩² = 0.66. Summed over the polar modes, α is 1.78, and with a mean phonon of 21 meV the length √(ħ/2mω) is 16.4 Å. The polaron is bound by 39.1 meV, and its mass is 0.90.", "Holes, at Γ: the conductivity mass is 0.46, and α uses ⟨√m⟩² = 0.54. Summed over the polar modes, α is 1.61, and with a mean phonon of 21 meV the length √(ħ/2mω) is 18.1 Å. The polaron is bound by 35.2 meV, and its mass is 0.67. With the band's anisotropy, the coupling is taken to add to the polaron's mass as α = 2.00 would in a round band. By direction and band, the masses run from about 0.21 to 1.0 or more, so one mass stands for them only roughly."]}, "run_times": {"this_property": ["Our DFT code, r²SCAN+rVV10 finite-difference Γ-point phonons with their ground state (12 atoms, 81 k-points): 6.3 min on 16 vCPUs (AMD EPYC).", "Our DFT code, r²SCAN DFPT permittivity and Born charges with their ground state (12 atoms, 81 k-points, 768-point k-mesh for the field's response in a reduced basis): 7.1 min on 16 vCPUs (AMD EPYC).", "Our DFT code, r²SCAN+rVV10 single point with band energies, 2 runs (12 atoms, 48 k-points, bands at 56 k-points): 11 to 13 s each on 16 vCPUs (AMD EPYC).", "Together these used 3.7 vCPU-hours."]}}